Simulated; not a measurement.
{"formula": "RbYCdCl6", "space_group": "P-31c", "property": "refractive index and optical absorption", "method": {"name": "r²SCAN+rVV10 by independent particles, moved to HSE06's gap, without excitons, local fields, phonons or spin–orbit coupling", "program": "dft", "known_error": "In our tests on 54 crystals with direct gaps over 1.2 eV, it missed the refractive index measured below the gap by 3% on average, while Abbe numbers were about a quarter too high, and absorption near the edge was often only half the measured."}, "notes": ["The onsets rest on HSE06's gap, which is too narrow in such halides, and leave out excitons, which lower a real edge and so take back part of that error. In our tests on five, that gap lay from 1.5 eV under the measured edge of absorption to 0.3 above it.", "The remaining notes are on the crystal's structure and ground state.", "The gap of a halide in r²SCAN+rVV10 is typically 25 to 35% too narrow, by our tests."], "structure": {"cell": {"a": 6.864, "c": 13.908}, "sites": [["Rb", "2b", 0, 0, 0], ["Y", "2c", "1/3", "2/3", 0.25], ["Cd", "2d", "2/3", "1/3", 0.25], ["Cl", "12i", -0.001, 0.375, 0.1408]], "relaxed_in": "r²SCAN+rVV10", "starting_structure": "a calculated one from the Alexandria database"}, "values": {"refractive_index_at_long_wavelengths": 1.67, "electronic_permittivity": 2.78, "refractive_index_at_589_nm": 1.69, "refractive_index_at_589_nm_by_polarisation": {"across c": 1.7, "along c": 1.68}, "birefringence_at_long_wavelengths": 0.014, "birefringence_at_589_nm": 0.016, "abbe_number": 40, "onset_of_direct_absorption_at_1_per_μm_eV": 5.79, "onset_above_band_gap_eV": 0.07, "onset_of_direct_absorption_at_10_per_μm_eV": 6.19, "direct_absorption_at_589_nm_per_μm": 0, "efficiency_of_an_ideal_solar_cell_0.5_μm_thick_by_direct_absorption_percent": 0.0}, "ground_state": {"method": "r²SCAN+rVV10", "program": "dft", "energy_above_hull_meV_per_atom": 32, "magnetic_order": "none"}, "notes_on_the_results": {"notes": ["Every transition is moved up by 0.84 eV, which makes the least direct gap 5.72 eV, as in HSE06. That is also its band gap.", "The transition across r²SCAN+rVV10's least direct gap, at Γ, is weak: its Kane energy 2|p|²/m is 0.43 eV, as a mean over polarisations (0.65 across c and 0.00 along c). That is summed over the 2 transitions within about 0.03 eV of the lowest. The first transition at that point whose mean Kane energy is 1 eV or more lies 0.38 eV higher.", "Some polarisation reaches 1 per μm at 5.77 eV, and at 6.08 eV all of them do, a spread of 0.30 eV. By axis, it is first reached at 5.77 eV across c and 6.08 eV along c.", "Up to 13 eV, the mean ε₂, smoothed by 0.1 eV, has peaks of 2.1 at 6.5 eV, 2.9 at 7.3 eV, 2.8 at 8.0 eV and 5.0 at 9.3 eV."]}, "run_times": {"this_property": ["HSE06 single point with band energies (18 atoms, 12 k-points, bands at 4 k-points): 19 s on 16 vCPUs (AMD EPYC).", "r²SCAN+rVV10 single point with independent-particle optics (18 atoms, 32 k-points, 191 bands, k·p interpolation between the k-points): 2.1 min on 4 vCPUs (Intel Xeon).", "r²SCAN+rVV10 single point with independent-particle optics (18 atoms, 32 k-points, 1 k-point for the optics, 64 empty bands): 62 s on 4 vCPUs (Intel Xeon).", "Together these used 17 vCPU-minutes."]}}